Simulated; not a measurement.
{"material": "Cr(110) on HfSiO₄(101) (zircon structure)", "family": "metal films on oxides and halides", "design": {"metal": "Cr(110)", "substrate": "HfSiO4(101)"}, "interface": "Cr(110) on HfSiO₄(101) (zircon structure)", "metal_structure": "bcc", "model": "A clean film on a clean face, at 0 K. It is strained to a common cell with at least six of its atoms to a layer, and never to a smaller one or a multiple of that, even where the two lattices match, so it usually meets the face at many different sites. The work of adhesion is the work to part them, or twice the metal's surface energy if that is less. The contact angle follows from it by the Young–Dupré equation.", "method": "r²SCAN+rVV10 with PAW at 450 eV, in our DFT code. The learned potential PET-MAD searched for the face's reconstruction and the film's placing, and DFT relaxed the lowest that it found, with the ceramic's lower half held and the film's outer layers rigid. There is no dipole correction. Each material's crystal and surface energy, and an insulator's band edges, were calculated once beforehand, and aren't among this design's timed runs.", "check_against_measurements": {"summary": "The work of adhesion was compared with published wetting, mostly read at second hand (Harding 1970, Ogino 1973, Li 1992, Gladkikh 2015, and others). Nearly all is of liquid drops, whose works were divided by 0.78, the median ratio of the liquids' measured tensions to the calculated surface energies. On 46 pairs, changes were 0.73 J/m² off, against 0.84 for predicting none, but changes of substrate alone were no better than predicting none, and Fe, Co and Ni on silica came out about 1 J/m² too low. So the least change is supported only for a change of metal. A single contact angle, fitted to all pairs, does better, at 0.60. Pairs that reacted in the laboratory were left out, though some are allowed here, such as Ti on MgO. The angle was not scored, and the height and the barrier are unchecked. Three pairs that were found later, on Y₂O₃ and BaTiO₃, were missed by 0.4 to 0.6 J/m², and leave those figures nearly as they are. Only 16 of the listed crystals were compared, so the rest are unchecked, as are films of Sb, Bi and compounds.", "properties": {"work of adhesion": {"bar": "missed, with an error in a change of 0.73 J/m² where at most 0.45 was allowed, and 73% of signs right where 80% were needed", "least_change_taken_as_resolved": "0.8 J/m²"}}, "failed": {"a work of adhesion's change between two substrates": "an error in a change of 0.68 J/m², against a bar of 0.45 and 0.60 for predicting no change"}}, "known_limit": "The work to part is the strained film's, while the metal's surface energy is the unstrained one. The contact angle, the cap on the work of adhesion and any interface energy therefore mix the two, and may be biased where the strain changes the film's area by over 5%, as it does in this cell. The size of that bias wasn't calculated.", "warnings": ["This method makes chromium far too magnetic, with 2.4 to 2.8 μB inside test films and a lattice constant of 2.945 Å in our DFT code, and 2.7 μB and 2.950 Å for the crystal in VASP, against a measured 0.62 μB and 2.884 Å (as quoted by Harris-Lee et al. 2021, arXiv:2103.02532). Held nonmagnetic, in cells of other strains, its surface energy was a quarter higher, and its work to part about 0.1 J/m² higher on three oxides and 1.0 higher on one nitride. So its values needn't be real chromium's.", "The pair was screened for reactions by a potential with no spin, which can miss this metal's."], "work_of_adhesion_J_per_m2": 1.52, "work_to_part_J_per_m2": 1.52, "work_to_part_before_sides_relax_J_per_m2": 2.12, "work_to_part_by_PET_MAD_J_per_m2": 1.53, "given_back_as_sides_relax_J_per_m2": {"film": 0.28, "ceramic": 0.32}, "contact_angle_degrees": 121, "metal_surface_energy_J_per_m2": 3.13, "ceramic_surface_energy_mean_of_both_faces_J_per_m2": 2.01, "first_layer_above_highest_ceramic_atom_angstrom": 2.0, "first_layer_to_nearest_ceramic_atom": {"Cr–Hf": {"least_angstrom": 2.6, "mean_angstrom": 3.07, "film_atoms": 18, "film_atoms_near_the_least": 7, "near_means_within_angstrom": 0.35}, "Cr–O": {"least_angstrom": 2.12, "mean_angstrom": 2.57, "film_atoms": 18, "film_atoms_near_the_least": 11, "near_means_within_angstrom": 0.35}, "Cr–Si": {"least_angstrom": 3.01, "mean_angstrom": 3.66, "film_atoms": 18, "film_atoms_near_the_least": 6, "near_means_within_angstrom": 0.35}}, "in_the_top_angstrom_of_a_cell_of_the_bare_face": "4 O, 1 Hf and 1 Si", "area_angstrom2": 116.5, "film_principal_strains": [0.0511, 0.004], "angle_as_laid_between_film_shortest_in_plane_bond_and_face_shortest_repeat_degrees": 19.5, "k_mesh": [3, 2, 1], "electron_barrier_with_HSE06_edges_eV": 2.99, "ceramic_HSE06_gap_on_its_mesh_eV": 7.3, "barrier_range_over_the_middle_atoms_eV": 0.98, "barrier_definition": "The bulk's HSE06 conduction edge, lined up on the electrostatic potential at the slab's middle atoms, less the slab's r²SCAN+rVV10 Fermi level. The range is the span of those atoms' line-ups. That span is between single sites of a thin, relaxed slab, and isn't the mean's error. In 173 test designs the innermost atoms alone moved the mean by at most about 0.25 eV.", "bulk_HSE06_and_r2SCAN_edges_seconds_on_16_CPUs": 36, "structure_relaxed_by_PET_MAD": {"cell_angstrom": [[-7.13, 5.278, 0.0], [-7.814, -10.556, 0.0], [0.0, 0.0, 26.14]], "elements": ["Hf", "Hf", "Hf", "Hf", "O", "O", "O", "O", "O", "O", "O", "O", "O", "O", "O", "O", "O", "O", "O", "O", "Si", "Si", "Si", "Si", "Si", "Si", "Si", "Si", "O", "O", "O", "O", "O", "O", "O", "O", "O", "O", "O", "O", "O", "O", "O", "O", "Hf", "Hf", "Hf", "Hf", "Hf", "Hf", "Hf", "Hf", "O", "O", "O", "O", "O", "O", "O", "O", "O", "O", "O", "O", "O", "O", "O", "O", "Si", "Si", "Si", "Si", "Si", "Si", "Si", "Si", "O", "O", "O", "O", "O", "O", "O", "O", "O", "O", "O", "O", "O", "O", "O", "O", "Hf", "Hf", "Hf", "Hf", "Cr", "Cr", "Cr", "Cr", "Cr", "Cr", "Cr", "Cr", "Cr", "Cr", "Cr", "Cr", "Cr", "Cr", "Cr", "Cr", "Cr", "Cr", "Cr", "Cr", "Cr", "Cr", "Cr", "Cr", "Cr", "Cr", "Cr", "Cr", "Cr", "Cr", "Cr", "Cr", "Cr", "Cr", "Cr", "Cr", "Cr", "Cr", "Cr", "Cr", "Cr", "Cr", "Cr", "Cr", "Cr", "Cr", "Cr", "Cr", "Cr", "Cr", "Cr", "Cr", "Cr", "Cr", "Cr", "Cr", "Cr", "Cr", "Cr", "Cr", "Cr", "Cr", "Cr", "Cr", "Cr", "Cr", "Cr", "Cr", "Cr", "Cr", "Cr", "Cr"], "positions_angstrom": [[-8.638, -3.817, 5.626], [-3.12, -3.817, 5.626], [-4.731, 1.461, 5.626], [-7.027, -9.095, 5.626], [-7.653, -2.081, 5.501], [-2.135, -2.081, 5.501], [-11.56, -7.359, 5.501], [-6.042, -7.359, 5.501], [-6.104, 0.012, 5.5], [-0.586, 0.012, 5.5], [-10.011, -5.266, 5.5], [-4.492, -5.266, 5.5], [-4.743, -2.616, 5.895], [-6.354, 2.662, 5.895], [-8.65, -7.894, 5.895], [-10.261, -2.616, 5.895], [-7.083, -4.969, 6.289], [-8.694, 0.309, 6.289], [-3.176, 0.309, 6.289], [-12.601, -4.969, 6.289], [-7.352, -0.684, 6.246], [-1.834, -0.684, 6.246], [-11.259, -5.962, 6.246], [-5.741, -5.962, 6.246], [-10.205, -2.658, 7.476], [-4.687, -2.658, 7.476], [-6.298, 2.62, 7.476], [-8.594, -7.935, 7.476], [-8.87, -3.647, 7.64], [-3.351, -3.647, 7.64], [-4.963, 1.631, 7.64], [-7.258, -8.925, 7.64], [-7.235, -0.771, 7.919], [-1.716, -0.771, 7.919], [-11.142, -6.049, 7.919], [-5.623, -6.049, 7.919], [-5.956, -3.239, 8.279], [-7.567, 2.039, 8.279], [-9.863, -8.517, 8.279], [-11.474, -3.239, 8.279], [-10.02, -1.275, 8.279], [-4.501, -1.275, 8.279], [-6.113, 4.003, 8.279], [-8.408, -6.553, 8.279], [-7.362, -4.763, 8.593], [-8.973, 0.515, 8.593], [-3.455, 0.515, 8.593], [-12.88, -4.763, 8.593], [-6.268, -1.494, 9.623], [-7.87, 3.79, 9.618], [-10.186, -6.776, 9.622], [-11.777, -1.482, 9.593], [-9.118, -5.004, 10.01], [-10.728, 0.247, 10.122], [-5.16, 0.257, 10.063], [-14.59, -4.974, 10.089], [-7.674, -3.056, 10.06], [-9.268, 2.23, 10.04], [-3.735, 2.248, 10.024], [-13.131, -2.994, 10.082], [-8.061, -0.221, 10.342], [-2.387, -0.114, 10.303], [-11.913, -5.445, 10.334], [-6.316, -5.572, 10.472], [-4.73, -2.618, 10.61], [-6.34, 2.604, 10.604], [-8.65, -7.878, 10.673], [-10.301, -2.594, 10.721], [-8.998, -3.613, 10.821], [-3.434, -3.589, 10.855], [-5.009, 1.673, 10.83], [-7.313, -8.825, 10.862], [-7.86, -0.344, 11.963], [-2.239, -0.26, 11.921], [-11.863, -5.613, 11.963], [-6.265, -5.499, 12.123], [-6.554, -1.279, 11.805], [-8.193, 3.904, 11.852], [-10.544, -6.581, 11.898], [-12.083, -1.105, 12.547], [-8.989, -3.809, 12.433], [-3.392, -3.593, 12.486], [-4.881, 1.692, 12.448], [-7.184, -8.765, 12.481], [-8.987, -1.046, 12.924], [-3.565, -0.8, 12.643], [-13.163, -6.207, 12.711], [-7.593, -6.097, 12.937], [-6.178, -4.001, 12.72], [-7.554, 1.004, 12.787], [-1.826, 0.982, 12.884], [-11.634, -4.307, 12.943], [-5.04, -2.26, 12.683], [-6.683, 2.843, 12.661], [-9.011, -7.605, 12.759], [-10.554, -2.484, 12.864], [-12.592, 4.271, 15.053], [-8.556, 3.116, 14.936], [-11.858, 7.005, 14.673], [-13.425, 1.48, 14.758], [-9.625, -0.017, 14.703], [-14.473, -1.415, 14.912], [-17.544, 2.625, 15.416], [-15.343, -4.512, 14.718], [-18.177, -0.11, 14.762], [-14.079, 6.362, 14.788], [-10.44, 4.799, 14.632], [-5.951, 4.21, 14.828], [-15.032, 3.427, 14.824], [-10.96, 2.038, 14.894], [-15.894, 0.51, 14.478], [-11.87, -0.774, 14.804], [-16.893, -2.18, 15.357], [-12.929, -3.676, 14.672], [-14.612, 4.925, 16.642], [-10.586, 3.632, 16.653], [-13.604, 7.9, 16.647], [-15.458, 2.027, 16.605], [-11.486, 0.792, 16.682], [-16.35, -0.735, 16.73], [-12.479, -2.171, 16.649], [-9.716, 6.395, 16.619], [-13.335, -5.049, 16.574], [-12.084, 5.833, 16.668], [-8.06, 4.626, 16.561], [-18.969, -1.936, 16.555], [-13.022, 2.775, 16.702], [-8.944, 1.728, 16.651], [-13.956, -0.026, 16.619], [-9.864, -1.012, 16.72], [-14.966, -3.126, 16.625], [-18.064, 0.92, 16.735], [-12.552, 4.324, 18.557], [-8.515, 3.152, 18.557], [-11.608, 7.256, 18.557], [-13.496, 1.392, 18.557], [-9.459, 0.219, 18.557], [-14.441, -1.54, 18.557], [-17.534, 2.565, 18.557], [-15.385, -4.472, 18.557], [-18.478, -0.367, 18.557], [-14.099, 6.377, 18.557], [-10.062, 5.204, 18.557], [-6.025, 4.031, 18.557], [-15.043, 3.445, 18.557], [-11.006, 2.272, 18.557], [-15.987, 0.513, 18.557], [-11.95, -0.66, 18.557], [-16.931, -2.42, 18.557], [-12.894, -3.592, 18.557], [-14.571, 4.911, 20.64], [-10.534, 3.738, 20.64], [-13.627, 7.843, 20.64], [-15.515, 1.979, 20.64], [-11.478, 0.806, 20.64], [-16.459, -0.954, 20.64], [-12.422, -2.126, 20.64], [-9.59, 6.67, 20.64], [-13.366, -5.058, 20.64], [-12.08, 5.79, 20.64], [-8.043, 4.618, 20.64], [-18.95, -1.833, 20.64], [-13.024, 2.858, 20.64], [-8.987, 1.686, 20.64], [-13.968, -0.074, 20.64], [-9.932, -1.247, 20.64], [-14.913, -3.006, 20.64], [-18.006, 1.099, 20.64]]}, "structure_relaxed_by_DFT": {"cell_angstrom": [[-7.13, 5.278, 0.0], [-7.814, -10.556, 0.0], [0.0, 0.0, 26.14]], "elements": ["Hf", "Hf", "Hf", "Hf", "O", "O", "O", "O", "O", "O", "O", "O", "O", "O", "O", "O", "O", "O", "O", "O", "Si", "Si", "Si", "Si", "Si", "Si", "Si", "Si", "O", "O", "O", "O", "O", "O", "O", "O", "O", "O", "O", "O", "O", "O", "O", "O", "Hf", "Hf", "Hf", "Hf", "Hf", "Hf", "Hf", "Hf", "O", "O", "O", "O", "O", "O", "O", "O", "O", "O", "O", "O", "O", "O", "O", "O", "Si", "Si", "Si", "Si", "Si", "Si", "Si", "Si", "O", "O", "O", "O", "O", "O", "O", "O", "O", "O", "O", "O", "O", "O", "O", "O", "Hf", "Hf", "Hf", "Hf", "Cr", "Cr", "Cr", "Cr", "Cr", "Cr", "Cr", "Cr", "Cr", "Cr", "Cr", "Cr", "Cr", "Cr", "Cr", "Cr", "Cr", "Cr", "Cr", "Cr", "Cr", "Cr", "Cr", "Cr", "Cr", "Cr", "Cr", "Cr", "Cr", "Cr", "Cr", "Cr", "Cr", "Cr", "Cr", "Cr", "Cr", "Cr", "Cr", "Cr", "Cr", "Cr", "Cr", "Cr", "Cr", "Cr", "Cr", "Cr", "Cr", "Cr", "Cr", "Cr", "Cr", "Cr", "Cr", "Cr", "Cr", "Cr", "Cr", "Cr", "Cr", "Cr", "Cr", "Cr", "Cr", "Cr", "Cr", "Cr", "Cr", "Cr", "Cr", "Cr"], "positions_angstrom": [[-8.638, -3.817, 5.626], [-3.12, -3.817, 5.626], [-4.731, 1.461, 5.626], [-7.027, -9.095, 5.626], [-7.653, -2.081, 5.501], [-2.135, -2.081, 5.501], [-11.56, -7.359, 5.501], [-6.042, -7.359, 5.501], [-6.104, 0.012, 5.5], [-0.586, 0.012, 5.5], [-10.011, -5.266, 5.5], [-4.492, -5.266, 5.5], [-4.743, -2.616, 5.895], [-6.354, 2.662, 5.895], [-8.65, -7.894, 5.895], [-10.261, -2.616, 5.895], [-7.083, -4.969, 6.289], [-8.694, 0.309, 6.289], [-3.176, 0.309, 6.289], [-12.601, -4.969, 6.289], [-7.352, -0.684, 6.246], [-1.834, -0.684, 6.246], [-11.259, -5.962, 6.246], [-5.741, -5.962, 6.246], [-10.205, -2.658, 7.476], [-4.687, -2.658, 7.476], [-6.298, 2.62, 7.476], [-8.594, -7.935, 7.476], [-8.87, -3.647, 7.64], [-3.351, -3.647, 7.64], [-4.963, 1.631, 7.64], [-7.258, -8.925, 7.64], [-7.235, -0.771, 7.919], [-1.716, -0.771, 7.919], [-11.142, -6.049, 7.919], [-5.623, -6.049, 7.919], [-5.956, -3.239, 8.279], [-7.567, 2.039, 8.279], [-9.863, -8.517, 8.279], [-11.474, -3.239, 8.279], [-10.02, -1.275, 8.279], [-4.501, -1.275, 8.279], [-6.113, 4.003, 8.279], [-8.408, -6.553, 8.279], [-7.362, -4.763, 8.593], [-8.973, 0.515, 8.593], [-3.455, 0.515, 8.593], [-12.88, -4.763, 8.593], [-6.264, -1.5, 9.651], [-7.867, 3.785, 9.624], [-10.186, -6.766, 9.633], [-11.781, -1.482, 9.656], [-9.141, -4.99, 9.992], [-10.73, 0.292, 10.014], [-5.178, 0.273, 10.045], [-14.626, -4.976, 10.031], [-7.665, -3.047, 10.052], [-9.27, 2.249, 9.982], [-3.735, 2.247, 10.01], [-13.169, -3.008, 10.001], [-8.047, -0.213, 10.379], [-2.445, -0.163, 10.299], [-11.97, -5.483, 10.338], [-6.412, -5.493, 10.366], [-4.74, -2.6, 10.609], [-6.342, 2.622, 10.615], [-8.657, -7.874, 10.623], [-10.255, -2.589, 10.68], [-8.976, -3.615, 10.822], [-3.436, -3.572, 10.79], [-5.008, 1.682, 10.827], [-7.328, -8.839, 10.811], [-7.814, -0.362, 12.001], [-2.267, -0.303, 11.92], [-11.853, -5.59, 11.976], [-6.245, -5.567, 12.01], [-6.508, -1.32, 11.844], [-8.165, 3.911, 11.814], [-10.507, -6.538, 11.883], [-12.039, -1.24, 11.96], [-8.97, -3.785, 12.435], [-3.352, -3.607, 12.394], [-4.885, 1.707, 12.436], [-7.199, -8.83, 12.41], [-8.953, -1.051, 12.963], [-3.547, -0.846, 12.725], [-13.079, -6.241, 12.829], [-7.483, -6.243, 12.841], [-6.045, -4.152, 12.779], [-7.494, 0.988, 12.827], [-1.834, 0.988, 12.787], [-11.64, -4.213, 12.822], [-4.99, -2.34, 12.739], [-6.679, 2.844, 12.68], [-8.995, -7.631, 12.693], [-10.567, -2.413, 12.796], [-12.669, 4.174, 15.199], [-8.536, 3.107, 15.096], [-11.695, 7.179, 14.785], [-13.465, 1.328, 14.865], [-9.592, 0.053, 14.89], [-14.501, -1.488, 14.928], [-17.621, 2.508, 15.37], [-15.589, -4.529, 14.796], [-18.434, -0.405, 15.008], [-14.171, 6.259, 14.908], [-10.307, 4.936, 14.786], [-6.043, 4.078, 14.994], [-15.079, 3.398, 14.905], [-11.019, 2.149, 15.203], [-16.039, 0.693, 14.559], [-11.981, -0.812, 15.102], [-16.984, -2.418, 15.242], [-12.941, -3.617, 14.642], [-14.651, 4.852, 17.086], [-10.585, 3.667, 17.121], [-13.647, 7.785, 17.058], [-15.527, 1.908, 17.07], [-11.533, 0.724, 17.113], [-16.484, -0.962, 17.085], [-12.542, -2.189, 17.112], [-9.684, 6.558, 17.051], [-13.442, -5.089, 17.021], [-12.14, 5.749, 17.061], [-8.107, 4.572, 17.047], [-19.024, -1.889, 17.073], [-13.113, 2.762, 17.11], [-9.013, 1.594, 17.096], [-14.041, -0.115, 17.046], [-9.961, -1.282, 17.141], [-14.95, -3.072, 17.046], [-18.085, 1.003, 17.123], [-12.611, 4.262, 19.161], [-8.574, 3.089, 19.161], [-11.666, 7.194, 19.161], [-13.555, 1.329, 19.161], [-9.518, 0.157, 19.161], [-14.499, -1.603, 19.161], [-17.592, 2.502, 19.161], [-15.443, -4.535, 19.161], [-18.536, -0.43, 19.161], [-14.157, 6.314, 19.161], [-10.12, 5.141, 19.161], [-6.083, 3.968, 19.161], [-15.101, 3.382, 19.161], [-11.064, 2.209, 19.161], [-16.046, 0.45, 19.161], [-12.008, -0.723, 19.161], [-16.99, -2.482, 19.161], [-12.953, -3.655, 19.161], [-14.629, 4.848, 21.243], [-10.592, 3.675, 21.243], [-13.685, 7.78, 21.243], [-15.573, 1.916, 21.243], [-11.536, 0.743, 21.243], [-16.518, -1.016, 21.243], [-12.48, -2.189, 21.243], [-9.648, 6.607, 21.243], [-13.425, -5.121, 21.243], [-12.138, 5.728, 21.244], [-8.102, 4.555, 21.244], [-19.008, -1.896, 21.244], [-13.083, 2.796, 21.244], [-9.046, 1.623, 21.244], [-14.027, -0.137, 21.244], [-9.99, -1.309, 21.244], [-14.971, -3.069, 21.244], [-18.064, 1.036, 21.244]]}, "run_times": ["search of a film's placings with PET-MAD (168 atoms): 135 s on 16 vCPUs (AMD EPYC).", "r²SCAN+rVV10 relaxation of a slab in our DFT code (168 atoms): 2,043 s on 60 vCPUs (AMD EPYC).", "r²SCAN+rVV10 relaxation of a slab in our DFT code, 5 runs (72 to 96 atoms): 83 to 628 s each on 16 vCPUs (AMD EPYC, Intel Xeon).", "r²SCAN+rVV10 levels of a slab in our DFT code (168 atoms): 244 s on 60 vCPUs (Intel Xeon)."]}